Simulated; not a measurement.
{"defect": "a vacancy of N", "passivant": "H", "place": "5.9 Å into the GaN from interface 2, the N face, (000-1), of GaN under SiO₂", "stack": "SiO₂ on the polar faces of GaN", "series": ["the passivants of one N vacancy (at N68, a vacancy of N) in a stack of SiO₂ on the polar faces of GaN, by the passivant", "H at the N vacancy of GaN in a stack of SiO₂ on the polar faces of GaN, by its depth at interface 1, the Ga face, (0001), of GaN under SiO₂"], "model": "The clean cell has 266 atoms and is 11.5 × 11.5 Å in the plane. It repeats 12 Å of GaN and 13 Å of amorphous SiO₂, with no vacuum. In the plane the GaN has r²SCAN's lattice constant (a = 3.184 Å). The film is one small, fully bonded network of about 2.3 g/cm³, which stands in for the glass. Interface 1 has 12 Ga–O bonds to the film. Interface 2 has seven N–Si and four N–Ga bonds to the film, with four Ga atoms in the film beside it. Both faces' bonding was chosen by counting electrons, to fill every bond and to offset the crystal's polarisation. The cell has one threefold Ga atom and three threefold O atoms. The cell is one of 48 networks that were annealed by switching bonds under a model of springs, with six H atoms on chosen sorts of site. The learned potential PET-MAD relaxed the lowest, and r²SCAN chose among eight for a low energy, a clean gap, a small field in the channel and a usual density. The cell was aged until 47 anneals and pushes with PET-MAD proposed nothing that r²SCAN put 0.01 eV lower. r²SCAN then relaxed its atoms and its period. A real interface has many local structures, and this is only one.", "method": "Plane-wave PAW DFT in our DFT code, with waves that fade out about a cutoff of 510 eV and end at 561, the one k-point (¼, ¼, ¼) and 0.01 eV of Gaussian smearing. The meta-GGA r²SCAN and the screened hybrid HSE06 each relaxed all the atoms, at a fixed lattice. The learned potential PET-MAD, which knows no charge, relaxed 86 starts of the bare defect and 40 with the passivant, and proposed their forms. Rough neutral single points, and then the relaxed states' orbitals, suggested which charges could be stable with the Fermi level between about -0.3 and 3.5 eV on HSE06's scale below. No charge past ±4 was tried, nor past ±2 in a cell that differs from the clean one only by an O atom or an added H. r²SCAN relaxed the likeliest forms, and any that were built by rule, with the charge +3, +2, +1, 0, −1, −2, −3 or −4 when bare and +4, +3, +2, +1, 0, −1, −2, −3 or −4 with the passivant. In each charge that the bare defect or the passivated one held, it also relaxed any new form among the lowest two that another learned potential found from those forms and 32 or more distortions. For the bare and the passivated defect that search had two rounds, whose starts and forms are counted together, repeats included. The second had more and other distortions, and handed up to twice as many forms to r²SCAN. Since the first binding energies suggested that the two cells had settled differently, each was then also started from the other's stable states, with the passivant taken out or put in as ions. In the end, in the model of the images, one Gaussian and its dipole were replaced, unless that gave a lower energy, by three Gaussian charges of either sign, at the defect's centre and 4 Å above and below it, which add up to its own and are fitted to the far atoms' potential. The forms were then ranked again. HSE06 relaxed the lowest of them, and further starts. Each charge's lowest state was then solved again with a free spin and a search for lower electronic states. A charge counts only if it stays at the defect, and its periodic images are removed by this study's own solution of Komsa and Pasquarello's model for layered dielectrics. The single points are only of the charges that HSE06 holds. So small a cell can't show a shallow level. A layer's band edges are calculated apart, in the same functional on a k-mesh, and lined up by the potential at its inner atoms. They are the bulk material's, and lack a thin layer's confinement, though a monolayer's are those of the lone sheet. A crystal's have r²SCAN's shift from spin–orbit coupling, which nothing else has, and a glass's lie in the tails of its bands. No energy has vibrations or temperature.", "known_errors": "Against 10 measured activation energies of H₂'s reaction with dangling bonds and of the H's loss, with zero-point terms, HSE06 was 0.35 eV off on average (16% of their size). That missed our marks, but beat predicting no change between like cases. The others' mean misses were: HISS 0.36 eV (17%), r²SCAN 0.39 eV (18%). At the Si and Ge of a channel, its barriers counted from H₂ in the gas were on average 0.33 eV too low (21%), and its energies to free an H atom 0.48 eV too high (18%). Some of the measured barriers count from H₂ dissolved in the oxide, which could move that first error by 0.1 eV (6%) either way. Those are all in Si, SiGe, SiC or SiO₂, and no other material's, passivant's or step's energy was checked. r²SCAN's anharmonic X–H stretches were on average 2.6% from 12 measured ones, some of them on free surfaces. That failed our check, as it did no better between like cases than predicting no change. Against 10 measured levels of dangling bonds at Si and SiC under SiO₂, HSE06 was 0.58 eV off on average (28% of the gap). That failed our check, as it did no better between like cases than predicting no change. On Si its +1/0 levels were on average 0.31 eV too low (28%), and its 0/−1 levels 0.13 eV too high (12%). On SiC those of a C adatom over a second-layer C, which may not be the measured centre, were 2.01 eV too high (62%). On the hollow site, which was tried afterwards, its +1/0 level was 0.43 eV too low (13%), and its 0/−1 level 0.92 eV too high (28%). Against 46 measured levels of main-group defects in bulk crystals, placed in the middle of such stacks' channels, HSE06 gave a value for 43, and was 0.13 eV off on average (7% of the gap). That missed our marks, but beat predicting no change between like cases. Against 24 measured levels of transition metals placed likewise, HSE06 was 0.18 eV off on average (13% of the gap). That passed our check. Against 9 measured levels in insulators, which are less surely assigned, HSE06 gave a value for 7, and was 0.54 eV off on average (8% of the insulator's calculated gap), mostly too low. That missed our marks, but beat predicting no change between like cases. Against 36 measured valence offsets at insulators, HSE06 was 0.73 eV off on average (36% of their size), mostly too low. That missed our marks, but beat predicting no change between like cases. HSE06's isotropic hyperfine couplings were a median of 22% from 9 measured ones. That missed our marks, but beat predicting no change between like cases. This stack's HSE06 barrier for holes from GaN into amorphous SiO₂, at its (0001) face, is 1.16 eV (53%) under the median of 4 laboratories' measurements, which span 1.4 eV. This stack's HSE06 barrier for holes from GaN into amorphous SiO₂, at its (000-1) face, is 1.60 eV (60%) under the median of 2 laboratories' measurements, which span 1.1 eV. This stack's HSE06 barrier for electrons from GaN into amorphous SiO₂, at its (0001) face, is 0.31 eV (11%) over one laboratory's measurement. This stack's HSE06 barrier for electrons from GaN into amorphous SiO₂, at its (000-1) face, is 1.10 eV (52%) over one laboratory's measurement. A 4×4 k-mesh moved r²SCAN's formation energies of seven defects by up to 0.03 eV (about 1%) in a stack on Si that is 12 Å wide, and a Si vacancy's by 0.18 eV (about 5%) in one of 11 Å. The search for forms had one round unless the method says two, and it can miss a lower one, above all in a glass. After one round, a harder search put some charge over 0.1 eV lower in r²SCAN in 18 of 70 random defects, by 0.55 eV on average (19% of those formation energies) and up to 1.3. After two, a third round did so in 8 of 50 others, by 0.47 eV on average (23% of those formation energies) and up to 1.0. A state with fewer than two unpaired electrons had our DFT code's light search for lower electronic states, and its standard one lowered none of 180 such states. In 139 defects, VASP's r²SCAN levels on the same structures differed by 0.02 eV on average (0.8% of the first layer's HSE06 gap). In 73 cases drawn at random, a wider search from another seed found a passivated form over 0.1 eV lower in r²SCAN for 21, by up to 3.44 eV (74% of its binding energy). In 69 cases, VASP's r²SCAN binding energy on the same structures differed by 0.03 eV on average (0.5%).", "notes": ["In HSE06's charge +4 the passivant has left the vacancy's neighbours, and bonds only to N41. That charge's energies and levels are those of the open vacancy with the passivant beside it.", "In HSE06's charge +3 the passivant has left the vacancy's neighbours, and bonds only to N41. That charge's energies and levels are those of the open vacancy with the passivant beside it.", "In HSE06's charge +2 the passivant is beyond a covalent bond's length from every atom of the stack.", "The lone interstitial: In HSE06's charge +1 it brings the new bonds N8–Ga53 and N68–H267. In HSE06's charge −1 it brings the new bonds Ga48–H267, Ga55–H267 and Ga58–H267.", "With the passivant: In charge +4 it lies 4.8 Å into the GaN from interface 2, the N face, (000-1), of GaN under SiO₂.", "With the passivant: In charge +3 it lies 4.8 Å into the GaN from interface 2, the N face, (000-1), of GaN under SiO₂.", "With the passivant: At a level outside the gap of GaN, one of the two charges would in time give its carrier to those bands. It stays at the defect here, since this thin cell's gap is wider or its own atoms hold it."], "conventions": "Edges, levels and orbitals count from each functional's own valence edge of GaN, where that layer comes nearest to the bare defect, though a lone interstitial inside that layer counts from the edge at its own place. A built-in field makes that edge vary with depth, which moves any energy that changes the charge. A binding energy is what it takes to remove the passivant, and a reaction energy is negative where passivation gives energy off. An energy at an edge or at mid-gap has the Fermi level there in GaN, and each defect in its lowest held charge. Atoms keep their numbers in the clean stack, added ones follow those, and z runs across the layers. Each near atom is at its periodic image nearest the defect, so a bond may cross the cell's edge. An IAO charge is an atom's charge in our DFT code's intrinsic atomic orbitals.", "band_edges_eV": {"HSE06": {"GaN": {"valence": 0.0, "conduction": 3.21}, "amorphous SiO₂": {"valence": -1.08, "conduction": 6.4}}, "HISS": {"GaN": {"valence": 0.0, "conduction": 4.06}, "amorphous SiO₂": {"valence": -1.3, "conduction": 7.24}}, "TASK": {"GaN": {"valence": 0.0, "conduction": 3.11}, "amorphous SiO₂": {"valence": -0.92, "conduction": 7.58}}, "r²SCAN": {"GaN": {"valence": 0.0, "conduction": 2.36}, "amorphous SiO₂": {"valence": -0.77, "conduction": 5.6}}, "G₀W₀ from HSE06, in the bulk crystal, on HSE06's scale, with no like correction to the defect's levels": {"known_error": "G₀W₀'s edges aren't shown to be better than the hybrids'. It has no vertex terms or vibrations, its gap of Si is 1.41 eV, or 26% over the 1.12 measured at room temperature, and a start from r²SCAN made seven crystals' gaps 6 to 15% narrower.", "GaN": {"valence": -0.8, "conduction": 3.11}}}, "binding_energy_eV": {"against a free H atom": {"with both in charge +3": {"HSE06": 2.3, "HISS": 2.26, "r²SCAN": 2.3}, "with both in charge +2": {"HSE06": 3.31, "HISS": 3.44, "r²SCAN": 3.36}, "with both in charge +1": {"HSE06": 1.2, "HISS": 1.24, "r²SCAN": 1.39}, "with both in charge 0": {"HSE06": 2.25, "HISS": 2.4, "r²SCAN": 2.33}, "at the valence edge": {"HSE06": 2.92, "HISS": 3.04, "r²SCAN": 3.12}, "at mid-gap": {"HSE06": 1.98, "HISS": 2.07, "r²SCAN": 1.94}, "at the conduction edge": {"HSE06": 2.18, "HISS": 1.97, "r²SCAN": 2.33}}, "against interstitial H, as found at one place 4.8 Å into the GaN": {"at the valence edge, where HSE06 gives that the charge +1": {"HSE06": -0.03, "r²SCAN": 0.69}, "at mid-gap, where HSE06 gives that the charge +1": {"HSE06": 0.63, "r²SCAN": 0.69}, "at the conduction edge, where HSE06 gives that the charge −1": {"HSE06": 1.68, "r²SCAN": 1.98}}}, "reaction_energy_at_mid-gap_eV": {"exchanging atoms with H₂ molecules": {"HSE06": 0.28, "HISS": 0.2, "r²SCAN": 0.39}}, "effect on the gap of GaN": {"bare, it has a deep level in the gap; with the passivant, it has a deep level in the gap": ["HSE06", "TASK", "r²SCAN"], "bare, it has a deep level in the gap; with the passivant, it has a deep level in the gap, but in charge +4 the passivant has left the vacancy": ["HISS"]}, "lowest_held_charges_as_the_Fermi_level_rises_through_that_gap": {"bare": {"HSE06": ["+3", "+1", "0", "−1"], "HISS": ["+3", "+1", "0", "−1"], "TASK": ["+1", "0", "−1"], "r²SCAN": ["+1", "0"]}, "passivated": {"HSE06": ["+2", "0"], "HISS": ["+4", "+2", "0"], "TASK": ["+2", "0"], "r²SCAN": ["+2", "0"]}}, "charge_transition_levels_eV": {"bare": {"+3/+2, which are never the lowest together in HSE06": {"HSE06": 0.39, "HISS": 0.87, "TASK": 0.01, "r²SCAN": -0.24}, "+3/+1": {"HSE06": 0.33, "HISS": 0.77, "TASK": -0.1, "r²SCAN": -0.24}, "+2/+1, which are never the lowest together in HSE06": {"HSE06": 0.28, "HISS": 0.66, "TASK": -0.22, "r²SCAN": -0.23}, "+1/0": {"HSE06": 2.99, "HISS": 3.5, "TASK": 2.55, "r²SCAN": 2.33}, "0/−1": {"HSE06": 3.14, "HISS": 3.63, "TASK": 2.67, "r²SCAN": 2.56}}, "passivated": {"+4/+3, which are never the lowest together in HSE06": {"HSE06": 0.39, "HISS": 0.78, "TASK": -0.05, "r²SCAN": -0.21}, "+4/+2": {"HSE06": -0.11, "HISS": 0.24, "TASK": -0.69, "r²SCAN": -0.75}, "+3/+2, which are never the lowest together in HSE06": {"HSE06": -0.62, "HISS": -0.3, "TASK": -1.32, "r²SCAN": -1.29}, "+2/+1, which are never the lowest together in HSE06": {"HSE06": 2.39, "HISS": 2.86, "TASK": 1.98, "r²SCAN": 1.73}, "+2/0": {"HSE06": 2.16, "HISS": 2.6, "TASK": 1.75, "r²SCAN": 1.56}, "+1/0, which are never the lowest together in HSE06": {"HSE06": 1.94, "HISS": 2.34, "TASK": 1.51, "r²SCAN": 1.39}}}, "agreement_of_the_functionals": {"spread_of_the_binding_energy_at_mid-gap": "0.13 eV, or 7% of HSE06's binding energy", "all_give_the_reaction_with_the_elements_one_sign": true}, "bare_at_mid-gap_in_HSE06": [{"charge": "+1", "net_spin_moment_mu_B": 0, "atoms": [{"atom": "Ga86", "bonds_angstrom": {"N70": 1.933, "N73": 1.937, "N101": 1.945}, "bond_angles_degrees": [108.3, 111.0, 111.4], "iao_charge": 0.68, "iao_charge_in_the_clean_stack": 0.85}, {"atom": "Ga83", "bonds_angstrom": {"N65": 1.932, "N71": 1.936, "N98": 1.941}, "bond_angles_degrees": [109.5, 111.0, 111.2], "iao_charge": 0.69, "iao_charge_in_the_clean_stack": 0.86}, {"atom": "Ga80", "bonds_angstrom": {"N95": 1.921, "N67": 1.926, "N64": 1.93}, "bond_angles_degrees": [108.9, 110.1, 111.4], "iao_charge": 0.72, "iao_charge_in_the_clean_stack": 0.86}, {"atom": "Ga53", "bonds_angstrom": {"N35": 1.914, "N38": 1.922, "N41": 1.924}, "bond_angles_degrees": [110.5, 111.8, 111.9], "iao_charge": 0.72, "iao_charge_in_the_clean_stack": 0.86}], "distances_across_the_defect_angstrom": {"Ga86–Ga83": 3.16, "Ga86–Ga53": 3.2, "Ga86–Ga80": 3.2, "Ga83–Ga80": 3.22, "Ga83–Ga53": 3.22, "Ga80–Ga53": 3.24}, "largest_move_of_a_host_atom_angstrom": {"within 5 Å": 0.04, "beyond": 0.03}, "localised_orbitals": [{"eV": -0.25, "spin": "both", "filling": 1.0, "share_on_the_near_atoms": 0.62, "largest_shares": {"Ga86": 0.09, "Ga53": 0.08, "Ga83": 0.08, "Ga80": 0.08}}, {"eV": 3.42, "spin": "both", "filling": 0.0, "share_on_the_near_atoms": 0.47, "largest_shares": {"Ga80": 0.13, "Ga86": 0.07, "Ga53": 0.04, "Ga83": 0.04}}, {"eV": 3.61, "spin": "both", "filling": 0.0, "share_on_the_near_atoms": 0.7, "largest_shares": {"Ga53": 0.22, "Ga83": 0.09, "Ga80": 0.06, "Ga86": 0.06}}, {"eV": 3.68, "spin": "both", "filling": 0.0, "share_on_the_near_atoms": 0.73, "largest_shares": {"Ga83": 0.19, "Ga86": 0.13, "Ga80": 0.1, "Ga53": 0.05}}], "included_correction_for_periodic_images_eV": 0.12}], "passivated_in_HSE06": [{"charge": "+4", "net_spin_moment_mu_B": 0, "atoms": [{"atom": "H267", "bonds_angstrom": {"N41": 1.014}, "iao_charge": 0.27}, {"atom": "N8", "bonds_angstrom": {"Ga26": 1.839, "Ga20": 1.927, "Ga23": 1.931, "Ga53": 1.961}, "bond_angles_degrees": [85.7, 86.5, 113.4, 117.5, 119.6, 120.4], "iao_charge": -0.9, "iao_charge_in_the_clean_stack": -0.88}, {"atom": "Ga169", "bonds_angstrom": {"O171": 1.755, "O170": 1.765, "O172": 1.831}, "bond_angles_degrees": [95.9, 125.9, 129.1], "iao_charge": 1.32, "iao_charge_in_the_clean_stack": 1.16}, {"atom": "Ga26", "bonds_angstrom": {"N8": 1.839, "N10": 1.926, "N13": 1.927, "O172": 2.046}, "bond_angles_degrees": [81.0, 101.5, 108.7, 114.7, 119.8, 120.7], "iao_charge": 0.94, "iao_charge_in_the_clean_stack": 0.86}, {"atom": "N41", "bonds_angstrom": {"H267": 1.014, "Ga53": 1.887, "Ga58": 1.955, "Ga55": 1.956}, "bond_angles_degrees": [92.4, 92.7, 94.5, 115.5, 121.6, 122.0], "iao_charge": -0.81, "iao_charge_in_the_clean_stack": -0.85}], "new_bonds_angstrom": {"N8–Ga53": 1.96, "Ga26–O172": 2.05, "N41–H267": 1.01}, "broken_bonds_angstrom": {"N8–Ga169": 3.25, "Ga26–N41": 3.28}, "largest_move_of_a_host_atom_angstrom": {"within 5 Å": 0.76, "beyond": 0.7}, "localised_orbitals": [{"eV": 1.22, "spin": "both", "filling": 0.0, "share_on_the_near_atoms": 0.37, "largest_shares": {"Ga83": 0.15, "Ga80": 0.15, "H267": 0.12, "Ga86": 0.11}}], "included_correction_for_periodic_images_eV": 2.1}, {"charge": "+3", "net_spin_moment_mu_B": 1, "atoms": [{"atom": "H267", "bonds_angstrom": {"N41": 1.02}, "iao_charge": 0.27}, {"atom": "N8", "bonds_angstrom": {"Ga26": 1.837, "Ga20": 1.926, "Ga23": 1.929, "Ga53": 1.982}, "bond_angles_degrees": [85.3, 86.1, 112.1, 117.6, 120.1, 120.5], "iao_charge": -0.9, "iao_charge_in_the_clean_stack": -0.88}, {"atom": "Ga169", "bonds_angstrom": {"O171": 1.758, "O170": 1.762, "O172": 1.827}, "bond_angles_degrees": [95.5, 125.7, 131.4], "iao_charge": 1.31, "iao_charge_in_the_clean_stack": 1.16}, {"atom": "Ga26", "bonds_angstrom": {"N8": 1.837, "N10": 1.925, "N13": 1.927, "O172": 2.06}, "bond_angles_degrees": [80.6, 100.5, 107.8, 114.7, 120.1, 121.3], "iao_charge": 0.94, "iao_charge_in_the_clean_stack": 0.86}, {"atom": "N41", "bonds_angstrom": {"H267": 1.02, "Ga53": 1.89, "Ga58": 1.952, "Ga55": 1.954}, "bond_angles_degrees": [90.1, 92.3, 92.4, 115.4, 122.1, 122.3], "iao_charge": -0.82, "iao_charge_in_the_clean_stack": -0.85}], "new_bonds_angstrom": {"N8–Ga53": 1.98, "Ga26–O172": 2.06, "N41–H267": 1.02}, "broken_bonds_angstrom": {"N8–Ga169": 3.21, "Ga26–N41": 3.21}, "largest_move_of_a_host_atom_angstrom": {"within 5 Å": 0.75, "beyond": 0.67}, "hirshfeld_spins": {"Ga83": 0.18, "Ga80": 0.18, "Ga86": 0.14, "N95": 0.04}, "hyperfine_couplings_MHz": [{"atom": "Ga83", "isotope": "Ga-69", "isotropic": 162.2, "principal_values": [124.6, 124.7, 237.4]}, {"atom": "Ga80", "isotope": "Ga-69", "isotropic": 144.9, "principal_values": [107.9, 108.2, 218.6]}, {"atom": "Ga86", "isotope": "Ga-69", "isotropic": 66.6, "principal_values": [35.8, 36.4, 127.6]}, {"atom": "H267", "isotope": "H-1", "isotropic": -6.4, "principal_values": [-13.9, -12.6, 7.2]}], "localised_orbitals": [{"eV": -0.22, "spin": "up", "filling": 1.0, "share_on_the_near_atoms": 0.59, "largest_shares": {"Ga83": 0.15, "Ga80": 0.15, "Ga86": 0.1, "H267": 0.08}}, {"eV": 1.18, "spin": "down", "filling": 0.0, "share_on_the_near_atoms": 0.66, "largest_shares": {"Ga83": 0.17, "Ga80": 0.16, "Ga86": 0.12, "H267": 0.09}}], "included_correction_for_periodic_images_eV": 1.25}, {"charge": "+2", "net_spin_moment_mu_B": 0, "atoms": [{"atom": "H267", "bonds_angstrom": {}, "iao_charge": -0.17}], "largest_move_of_a_host_atom_angstrom": {"within 5 Å": 0.4, "beyond": 0.09}, "included_correction_for_periodic_images_eV": 0.48, "near_atoms_angstrom": {"H267": [0.94, 0.33, -0.45], "Ga80": [0.43, -1.67, 0.08], "Ga83": [-0.52, 1.69, 0.1], "N64": [-1.31, -2.0, -0.61], "N65": [-2.14, 1.05, -0.66], "N95": [0.46, -1.47, 1.95], "N98": [-0.39, 1.57, 1.99], "Ga78": [-2.64, -0.71, 0.02], "Ga113": [0.88, 0.28, 2.72], "Ga86": [2.81, 0.85, 0.11], "Ga53": [0.94, 0.3, -2.97], "N67": [1.8, -2.78, -0.62], "N93": [-2.67, -0.7, 1.95], "N71": [0.05, 3.34, -0.66], "N101": [2.64, 0.8, 2.0], "N35": [0.49, -1.51, -3.11], "Ga49": [-1.32, -2.02, -2.56]}}, {"charge": "+1", "net_spin_moment_mu_B": 1, "atoms": [{"atom": "H267", "bonds_angstrom": {"Ga53": 1.744, "Ga86": 1.802}, "bond_angles_degrees": [140.6], "iao_charge": -0.14}], "new_bonds_angstrom": {"Ga53–H267": 1.74, "Ga86–H267": 1.8}, "largest_move_of_a_host_atom_angstrom": {"within 5 Å": 0.21, "beyond": 0.07}, "hirshfeld_spins": {"Ga80": 0.24, "Ga83": 0.2, "H267": 0.06, "N95": 0.06}, "hyperfine_couplings_MHz": [{"atom": "Ga80", "isotope": "Ga-69", "isotropic": 867.2, "principal_values": [804.5, 808.4, 988.6]}, {"atom": "Ga83", "isotope": "Ga-69", "isotropic": 669.7, "principal_values": [619.0, 622.4, 767.6]}, {"atom": "Ga53", "isotope": "Ga-69", "isotropic": 151.5, "principal_values": [137.6, 138.5, 178.5]}, {"atom": "H267", "isotope": "H-1", "isotropic": 114.8, "principal_values": [106.6, 109.2, 128.5]}], "localised_orbitals": [{"eV": 1.4, "spin": "up", "filling": 1.0, "share_on_the_near_atoms": 0.63, "largest_shares": {"Ga80": 0.2, "Ga83": 0.17, "H267": 0.15, "N95": 0.07}}, {"eV": 2.9, "spin": "down", "filling": 0.0, "share_on_the_near_atoms": 0.61, "largest_shares": {"Ga80": 0.18, "Ga83": 0.16, "H267": 0.14, "N95": 0.05}}], "included_correction_for_periodic_images_eV": 0.12}, {"charge": "0", "net_spin_moment_mu_B": 0, "atoms": [{"atom": "H267", "bonds_angstrom": {"Ga80": 1.665, "Ga83": 1.691}, "bond_angles_degrees": [169.3], "iao_charge": -0.18}], "new_bonds_angstrom": {"Ga53–Ga86": 2.67, "Ga80–H267": 1.66, "Ga83–H267": 1.69}, "largest_move_of_a_host_atom_angstrom": {"within 5 Å": 0.28, "beyond": 0.1}, "localised_orbitals": [{"eV": 1.18, "spin": "both", "filling": 1.0, "share_on_the_near_atoms": 0.64, "largest_shares": {"Ga53": 0.19, "Ga86": 0.19, "H267": 0.11, "N41": 0.08}}], "included_correction_for_periodic_images_eV": 0.0}], "hydrogen's_vibrations_in_r²SCAN": {"charge": "+2", "harmonic_modes_of_its_H_with_all_other_atoms_held_per_cm": [657, 716, 750], "their_zero_point_energy_eV": {"H": 0.132, "D": 0.093}}, "higher_forms_with_the_passivant": {"charge +4": {"HSE06": [{"eV_higher": 0.4, "net_spin_moment_mu_B": 0, "new_bonds_angstrom": {"N8–Ga53": 2.01, "Ga20–O171": 2.01, "N35–H267": 1.02, "Ga169–O251": 2.25}, "broken_bonds_angstrom": {"N8–Ga169": 2.83, "Ga20–N35": 3.34}}], "r²SCAN": [{"eV_higher": 0.3, "net_spin_moment_mu_B": 0, "new_bonds_angstrom": {"N8–Ga53": 2.02, "Ga20–O171": 2.0, "N35–H267": 1.02, "Ga169–O251": 2.23}, "broken_bonds_angstrom": {"N8–Ga169": 2.79, "Ga20–N35": 3.34}}, {"eV_higher": 0.84, "net_spin_moment_mu_B": 0, "new_bonds_angstrom": {"N8–Ga53": 2.05, "N73–H267": 1.03}, "broken_bonds_angstrom": {"N8–Ga169": 3.06, "N73–Ga89": 2.59}}, {"eV_higher": 0.89, "net_spin_moment_mu_B": 0, "new_bonds_angstrom": {"N8–Ga53": 2.05, "N70–H267": 1.03}, "broken_bonds_angstrom": {"N8–Ga169": 3.05, "N70–Ga88": 2.65}}]}, "charge +2": {"r²SCAN": [{"eV_higher": 0.97, "net_spin_moment_mu_B": 0, "new_bonds_angstrom": {"N73–H267": 1.02, "Ga80–Ga86": 2.65}, "broken_bonds_angstrom": {"N73–Ga86": 2.8}}, {"eV_higher": 1.02, "net_spin_moment_mu_B": 0, "new_bonds_angstrom": {"N70–H267": 1.02, "Ga83–Ga86": 2.63, "Ga86–H267": 1.94}, "broken_bonds_angstrom": {"N70–Ga86": 2.82}}, {"eV_higher": 1.14, "net_spin_moment_mu_B": 0, "new_bonds_angstrom": {"N8–Ga53": 2.01, "Ga26–O172": 2.08, "N41–H267": 1.03}, "broken_bonds_angstrom": {"N8–Ga169": 3.1, "Ga26–N41": 3.12}}, {"eV_higher": 1.28, "net_spin_moment_mu_B": 0, "new_bonds_angstrom": {"N65–H267": 1.03}}, {"eV_higher": 1.34, "net_spin_moment_mu_B": 0, "new_bonds_angstrom": {"N70–H267": 1.03}}, {"eV_higher": 1.4, "net_spin_moment_mu_B": 0, "new_bonds_angstrom": {"N35–H267": 1.02, "Ga52–H267": 1.86}, "broken_bonds_angstrom": {"N35–Ga52": 2.52}}]}, "charge +1": {"r²SCAN": [{"eV_higher": 0.05, "net_spin_moment_mu_B": 1, "new_bonds_angstrom": {"Ga80–H267": 1.73, "Ga86–H267": 1.77}}, {"eV_higher": 0.5, "net_spin_moment_mu_B": 1, "new_bonds_angstrom": {"Ga53–Ga86": 2.48, "N101–H267": 1.02}, "broken_bonds_angstrom": {"Ga86–N101": 3.03}}, {"eV_higher": 0.61, "net_spin_moment_mu_B": 1, "new_bonds_angstrom": {"N67–H267": 1.01, "Ga80–Ga83": 2.48}, "broken_bonds_angstrom": {"N67–Ga80": 2.98}}, {"eV_higher": 1.06, "net_spin_moment_mu_B": 1, "new_bonds_angstrom": {"N35–H267": 1.01, "Ga53–Ga83": 2.71, "Ga53–Ga86": 2.69, "Ga53–H267": 1.92}, "broken_bonds_angstrom": {"N35–Ga53": 2.88}}]}, "charge 0": {"r²SCAN": [{"eV_higher": 0.09, "net_spin_moment_mu_B": 0, "new_bonds_angstrom": {"Ga53–Ga83": 2.67, "Ga80–H267": 1.65, "Ga86–H267": 1.68}}, {"eV_higher": 0.2, "net_spin_moment_mu_B": 0, "new_bonds_angstrom": {"Ga53–H267": 1.68, "Ga80–H267": 1.7, "Ga83–Ga86": 2.67}}, {"eV_higher": 0.86, "net_spin_moment_mu_B": 0, "new_bonds_angstrom": {"Ga53–Ga86": 2.36, "Ga80–Ga83": 2.8, "N101–H267": 1.02}, "broken_bonds_angstrom": {"Ga86–N101": 3.1}}, {"eV_higher": 0.9, "net_spin_moment_mu_B": 0, "new_bonds_angstrom": {"Ga53–Ga86": 2.78, "N71–H267": 1.02, "Ga80–Ga83": 2.36}, "broken_bonds_angstrom": {"N71–Ga83": 3.06}}, {"eV_higher": 1.63, "net_spin_moment_mu_B": 0, "new_bonds_angstrom": {"N35–H267": 1.01, "Ga53–Ga86": 2.53, "Ga80–Ga83": 2.69}, "broken_bonds_angstrom": {"N35–Ga53": 2.92}}]}}, "charges_tried_and_not_held_with_the_passivant": {"r²SCAN": {"−3": "the charge or a change of bonds went elsewhere in the stack", "−4": "the charge or a change of bonds went elsewhere in the stack"}}, "run_times": ["r²SCAN relaxation in our DFT code, 56 runs (265 to 267 atoms): 59 to 929 s each on 16 vCPUs (AMD EPYC, Intel Xeon).", "search of the defect's forms with the learned potential PET-MAD, 6 runs (265 to 267 atoms): 145 to 942 s each on 16 vCPUs (AMD EPYC, Intel Xeon).", "r²SCAN single point with a search for lower states in our DFT code, 9 runs (265 to 267 atoms): 156 to 383 s each on 16 vCPUs (AMD EPYC, Intel Xeon).", "r²SCAN rough single points on the proposed forms in our DFT code, 19 runs (265 to 267 atoms): 55 to 220 s each on 16 vCPUs (AMD EPYC, AMD EPYC 9755, Intel Xeon).", "relaxations with a learned potential, and not DFT, 25 runs (265 to 267 atoms): 4 to 16 s each on one shared H100.", "HSE06 relaxation in our DFT code, 5 runs (265 to 266 atoms): 371 to 1,061 s each on 16 vCPUs (AMD EPYC, Intel Xeon).", "HSE06 single point with a search for lower states in our DFT code, 8 runs (265 to 267 atoms): 35 to 44 s each on one H200.", "HSE06 relaxation in our DFT code, 7 runs (265 to 267 atoms): 19 to 46 s each on one H200.", "r²SCAN relaxation in our DFT code, 44 runs (265 to 266 atoms): 11 to 33 s each on one H100.", "r²SCAN single point with a search for lower states in our DFT code, 6 runs (266 atoms): 13 to 23 s each on one H100.", "HSE06 relaxation in our DFT code, 9 runs (265 to 267 atoms): 17 to 34 s each on one H100.", "HSE06 single point with a search for lower states in our DFT code, 6 runs (266 to 267 atoms): 42 to 70 s each on one H100.", "HISS single point with a search for lower states in our DFT code, 6 runs (265 to 266 atoms): 51 to 93 s each on one H200.", "TASK single point with a search for lower states in our DFT code, 6 runs (265 to 266 atoms): 142 to 423 s each on 16 vCPUs (AMD EPYC, Intel Xeon).", "HISS single point with a search for lower states in our DFT code, 5 runs (266 atoms): 55 to 94 s each on one H100.", "TASK single point with a search for lower states in our DFT code, 5 runs (266 atoms): 15 to 23 s each on one H100.", "r²SCAN displacements of hydrogen in our DFT code (266 atoms): 387 s on 16 vCPUs (Intel Xeon Platinum 8488C)."]}